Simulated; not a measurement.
{"material": "amorphous SiO₂/largely crystalline HfO₂ with an oxide layer of 75% Na and 25% Dy", "family": "dipole layers between amorphous silica and largely crystalline hafnia", "design": {"dopant": "Na", "codopant": "Dy", "share": 25}, "added_cations_1e14_per_cm2": {"Dy": 1.81, "Na": 5.44}, "method": "Learned potentials made this structure. NEP89 quenched the two films, and PET-MAD relaxed them, and then, with every mass set to 25 u, melted the middle of the stack at 5000 K, held it at 3200 K for 4.5 ps, cooled it to 1400 K in 9 ps and then to 100 K, and relaxed it. r²SCAN in our DFT code at 500 eV (PAW, Γ point, dipole correction) then relaxed it for up to 12 steps, towards 0.12 eV/Å. Atoms tagged 0 stayed where the potentials put them, and those tagged 2 moved as one body. The undoped stacks' and crystalline oxides' values were calculated beforehand in our DFT code, with the same PAW files. A threshold shift is the vacuum step of a blank, which is the same stack with a layer of HfO₂, less this stack's. The learned potential is poor for open 4f shells, so it melted Y in place of Dy, and only the DFT relaxation tells the two apart. There Dy is trivalent, with its 4f electrons held in the core, so their levels are left out of the gap.", "check_against_measurements": "This method missed its check: for six elements, differences between mean shifts were 0.32 V off, where 0.25 was allowed and predicting no change gives 0.44. That supports a large change's direction, and not its size. The other quantities are unchecked. Measured with Dy alone, in other stacks: about −0.25 V from a 1 nm cap, of which an unknown share reached the interface (Van Elshocht et al., Journal of Vacuum Science and Technology B 27, 209, 2009). No measured shift was compared for Na.", "limits": "There is no silicon channel, gate metal or fixed charge, and the layer was put at the interface by hand. The potentials have no explicit long-range electrostatics. PET-MAD's energies favour large dipoles more than r²SCAN's do, so it probably exaggerates differences between layers. The slab's free faces can set its gap. The melt's height is fixed by an assumed volume for each oxide, which the added thickness mostly repeats.", "note": "This is one small glass. Its step scatters from glass to glass by 0.6 to 1.2 V, depending on the layer, so only the mean of many is a prediction. A state's shares are as our DFT code divides it among the atoms, and another division would give other shares.", "caution": "Some of these results are doubtful; see the notes after them.", "zero_of_the_shifts": "The blank only adds HfO₂ to HfO₂, which should shift nothing, yet its vacuum step lies 0.26 ± 0.05 V from that of the stack with no layer, for an unknown cause. So the zero of these shifts is unsure by about that much, and those from the blank were mostly more negative than the measured ones.", "threshold_shift_of_all_cells_V": {"mean": -1.34, "standard_error": 0.082, "cells": 127, "mean_from_the_stack_with_no_layer": -1.087}, "r2SCAN": {"vacuum_step_hafnia_less_silica_eV": 0.613, "slab_gap_eV": 2.589, "highest_filled_state_shares": {"O": 0.95, "Si": 0.0, "Hf": 0.05, "Na": 0.0, "Dy": 0.0}, "lowest_empty_state_shares": {"O": 0.54, "Si": 0.45, "Hf": 0.0, "Na": 0.0, "Dy": 0.0}, "threshold_shift_V": -2.221, "largest_force_left_eV_per_angstrom": 0.106, "dopants": {"Dy": {"effective_coordination_number": 5.76, "oxygen_bond_angstrom": 2.327, "share_of_its_oxygens_on_Si": 0.42, "share_of_its_oxygens_on_Hf": 0.75}, "Na": {"effective_coordination_number": 3.94, "oxygen_bond_angstrom": 2.38, "share_of_its_oxygens_on_Si": 0.5, "share_of_its_oxygens_on_Hf": 0.7}}, "Si_O_Si_bridges": 42, "oxygens_on_one_Si": 11, "O_O_bonds": 0}, "structure_from_the_learned_potentials": {"cell_angstrom": [10.5, 10.5, 28.0], "elements": "O O O Si O Si O Si O O O Si Si O Si O Si O O Si O O O Si Si O O O Si Si O Si O Si O Si O Si O Si O O Si O Si O O O O Si O O O O O O O O O O Si O Si O Si O O O O O Si O Hf Hf O Hf O O O O O O Hf O Hf Hf O Hf O Hf O O O O O Hf Hf Hf O O Hf O Hf O O O O Hf Hf O O O Hf O O O Hf O O Hf O O O Hf O O O O O O Hf O Hf O O O Hf O O Hf O O Hf O Na Dy Na O Dy Na O O Na O Na O Na O", "tags": "11101001101000111110100100000011100101010110010010110101001111001000111022211212212212111122111211121212112121212212112221222121211121221212122111111111111111", "positions_angstrom": [[2.411, 5.896, 9.755], [4.624, 2.339, 11.62], [4.454, 0.45, 9.647], [3.048, 6.274, 8.331], [7.809, 6.689, 11.05], [3.704, 4.766, 5.866], [3.866, 1.414, 7.376], [4.893, 0.76, 11.172], [1.565, 9.521, 12.719], [5.513, 8.206, 5.251], [8.315, 3.26, 12.915], [8.765, 9.824, 6.184], [5.03, 0.634, 8.193], [2.208, 0.648, 5.427], [2.668, 9.212, 11.669], [6.521, 0.767, 11.343], [5.629, 7.208, 8.882], [6.169, 8.337, 9.895], [8.48, 1.433, 9.697], [8.962, 6.721, 6.375], [1.198, 6.039, 12.223], [8.94, 5.704, 7.655], [10.147, 10.12, 5.339], [2.537, 6.153, 11.376], [7.987, 1.631, 8.17], [7.657, 6.452, 5.404], [0.04, 3.918, 8.812], [5.44, 9.821, 7.302], [5.764, 9.775, 5.695], [8.961, 4.293, 8.451], [3.992, 10.182, 11.935], [7.273, 8.255, 11.126], [0.834, 1.389, 9.128], [3.611, 1.467, 5.776], [2.461, 5.691, 5.263], [9.177, 6.291, 15.593], [8.666, 0.412, 7.374], [9.627, 2.36, 12.547], [1.766, 6.825, 7.51], [1.386, 10.432, 8.9], [6.324, 6.992, 7.448], [8.106, 4.446, 9.812], [3.195, 3.34, 11.796], [6.371, 1.542, 8.243], [6.106, 6.777, 5.843], [9.105, 0.86, 12.123], [8.414, 3.063, 7.521], [5.112, 5.533, 5.44], [2.038, 9.602, 10.038], [1.471, 6.856, 5.901], [5.778, 5.771, 9.624], [8.348, 9.393, 10.586], [4.819, 0.511, 5.099], [3.584, 4.933, 11.795], [8.879, 8.308, 6.78], [6.409, 4.555, 11.884], [3.632, 4.993, 7.486], [3.628, 3.132, 5.453], [3.194, 7.672, 11.518], [10.344, 2.984, 11.205], [8.105, 0.45, 10.941], [9.587, 4.699, 15.488], [1.202, 9.896, 5.846], [1.726, 8.403, 5.366], [6.962, 5.309, 10.627], [1.096, 9.805, 7.45], [4.09, 7.516, 8.529], [7.354, 10.024, 5.367], [10.499, 2.439, 13.842], [2.309, 3.091, 10.386], [0.778, 2.907, 9.898], [10.402, 6.494, 5.633], [4.093, 9.384, 22.467], [9.35, 9.38, 22.479], [5.24, 0.632, 22.901], [2.88, 9.316, 18.739], [9.316, 0.592, 18.892], [0.314, 2.38, 21.082], [0.152, 6.972, 15.93], [5.566, 5.883, 21.082], [5.236, 4.134, 22.896], [4.199, 8.098, 17.938], [4.09, 5.881, 22.466], [8.096, 2.38, 20.896], [5.596, 0.989, 17.238], [1.431, 0.632, 21.364], [5.095, 5.551, 16.926], [8.354, 6.003, 18.818], [9.335, 7.776, 19.222], [0.253, 7.763, 17.774], [0.317, 9.381, 21.084], [8.091, 5.883, 20.895], [10.241, 5.618, 18.169], [4.504, 3.03, 18.022], [9.703, 2.789, 17.54], [1.426, 7.63, 21.36], [6.327, 2.83, 13.15], [2.851, 2.178, 18.762], [6.807, 0.71, 19.221], [2.8, 0.636, 22.839], [0.166, 0.555, 17.376], [10.493, 7.626, 22.894], [4.361, 3.815, 16.143], [5.236, 7.632, 22.897], [7.142, 2.263, 17.039], [1.609, 0.569, 19.292], [8.054, 0.632, 22.857], [5.814, 7.373, 17.053], [4.091, 2.381, 22.469], [4.07, 0.462, 18.465], [2.839, 5.878, 20.877], [1.734, 3.946, 19.076], [1.427, 4.13, 21.362], [2.845, 9.392, 20.879], [5.684, 3.992, 14.531], [5.571, 9.384, 21.087], [8.137, 2.322, 18.772], [6.702, 9.708, 17.014], [2.796, 4.133, 22.835], [9.348, 2.377, 22.478], [0.311, 5.878, 21.078], [9.42, 9.2, 17.211], [8.051, 7.632, 22.852], [6.682, 4.132, 21.378], [10.493, 4.128, 22.896], [4.565, 1.77, 15.779], [2.844, 2.379, 20.878], [1.631, 2.076, 17.143], [2.797, 7.634, 22.829], [9.762, 0.708, 15.679], [8.061, 9.429, 18.683], [2.431, 4.456, 16.158], [9.345, 5.878, 22.478], [6.84, 7.556, 19.022], [8.05, 4.131, 22.852], [8.1, 9.389, 20.896], [0.781, 4.085, 17.289], [10.497, 0.629, 22.899], [1.689, 7.677, 19.225], [6.686, 0.633, 21.381], [5.889, 7.936, 15.197], [5.57, 2.382, 21.088], [6.681, 7.633, 21.379], [7.419, 4.202, 19.205], [0.545, 7.83, 13.761], [7.422, 9.258, 14.661], [1.295, 4.405, 14.053], [8.616, 7.169, 14.35], [8.711, 2.515, 15.359], [9.653, 5.402, 11.778], [1.494, 9.42, 17.254], [6.843, 8.648, 12.592], [3.534, 5.851, 18.767], [2.616, 2.851, 13.145], [1.743, 0.984, 14.07], [7.027, 1.288, 14.219], [6.292, 6.246, 13.702], [8.008, 6.486, 16.814]]}, "structure_after_r2SCAN": {"cell_angstrom": [10.5, 10.5, 28.0], "elements": "O O O Si O Si O Si O O O Si Si O Si O Si O O Si O O O Si Si O O O Si Si O Si O Si O Si O Si O Si O O Si O Si O O O O Si O O O O O O O O O O Si O Si O Si O O O O O Si O Hf Hf O Hf O O O O O O Hf O Hf Hf O Hf O Hf O O O O O Hf Hf Hf O O Hf O Hf O O O O Hf Hf O O O Hf O O O Hf O O Hf O O O Hf O O O O O O Hf O Hf O O O Hf O O Hf O O Hf O Na Dy Na O Dy Na O O Na O Na O Na O", "tags": "11101001101000111110100100000011100101010110010010110101001111001000111022211212212212111122111211121212112121212212112221222121211121221212122111111111111111", "positions_angstrom": [[2.402, 5.876, 9.74], [4.584, 2.279, 11.532], [4.406, 0.385, 9.613], [3.048, 6.274, 8.331], [7.836, 6.679, 10.962], [3.704, 4.766, 5.866], [3.866, 1.414, 7.376], [4.864, 0.684, 11.132], [1.57, 9.48, 12.803], [5.513, 8.206, 5.251], [8.315, 3.1, 12.883], [8.765, 9.824, 6.184], [5.03, 0.634, 8.193], [2.208, 0.648, 5.427], [2.62, 9.168, 11.702], [6.496, 0.721, 11.24], [5.623, 7.198, 8.888], [6.147, 8.323, 9.906], [8.481, 1.436, 9.691], [8.962, 6.721, 6.375], [1.13, 5.942, 12.198], [8.94, 5.704, 7.655], [10.147, 10.12, 5.339], [2.476, 6.102, 11.368], [7.987, 1.631, 8.17], [7.657, 6.452, 5.404], [0.04, 3.918, 8.812], [5.44, 9.821, 7.302], [5.764, 9.775, 5.695], [8.961, 4.293, 8.451], [3.968, 10.121, 11.912], [7.33, 8.247, 11.07], [0.831, 1.386, 9.106], [3.611, 1.467, 5.776], [2.461, 5.691, 5.263], [9.009, 5.936, 15.426], [8.666, 0.412, 7.374], [9.651, 2.207, 12.545], [1.766, 6.825, 7.51], [1.343, 10.412, 8.922], [6.324, 6.992, 7.448], [8.072, 4.397, 9.776], [3.176, 3.312, 11.748], [6.371, 1.542, 8.243], [6.106, 6.777, 5.843], [9.104, 0.73, 12.074], [8.414, 3.063, 7.521], [5.112, 5.533, 5.44], [1.954, 9.58, 10.087], [1.471, 6.856, 5.901], [5.771, 5.753, 9.604], [8.357, 9.368, 10.414], [4.819, 0.511, 5.099], [3.565, 4.907, 11.774], [8.879, 8.308, 6.78], [6.452, 4.548, 11.85], [3.632, 4.993, 7.486], [3.628, 3.132, 5.453], [3.122, 7.622, 11.532], [10.382, 2.871, 11.232], [8.097, 0.392, 10.887], [9.437, 4.35, 15.35], [1.202, 9.896, 5.846], [1.726, 8.403, 5.366], [6.983, 5.303, 10.584], [1.096, 9.805, 7.45], [4.09, 7.516, 8.529], [7.354, 10.024, 5.367], [10.476, 2.173, 13.877], [2.307, 3.086, 10.338], [0.763, 2.894, 9.896], [10.402, 6.494, 5.633], [3.807, 9.036, 22.238], [9.064, 9.031, 22.251], [4.954, 0.283, 22.672], [2.573, 9.004, 18.505], [9.03, 0.206, 18.641], [0.027, 2.031, 20.854], [-0.01, 6.601, 15.775], [5.279, 5.535, 20.854], [4.95, 3.786, 22.668], [3.883, 7.836, 17.616], [3.803, 5.533, 22.238], [7.81, 2.031, 20.668], [5.289, 0.68, 17.018], [1.145, 0.283, 21.136], [4.83, 5.267, 16.682], [8.055, 5.645, 18.601], [9.041, 7.423, 19.033], [-0.042, 7.395, 17.614], [0.03, 9.033, 20.855], [7.805, 5.535, 20.667], [9.939, 5.249, 17.984], [4.205, 2.7, 17.787], [9.43, 2.383, 17.318], [1.14, 7.282, 21.132], [6.28, 2.719, 12.978], [2.533, 1.839, 18.521], [6.523, 0.38, 19.004], [2.514, 0.288, 22.611], [-0.165, 0.196, 17.115], [10.207, 7.278, 22.666], [4.113, 3.514, 15.93], [4.949, 7.284, 22.669], [6.838, 1.957, 16.842], [1.302, 0.234, 19.044], [7.768, 0.284, 22.629], [5.534, 7.098, 16.823], [3.804, 2.033, 22.24], [3.769, 0.139, 18.233], [2.552, 5.53, 20.649], [1.416, 3.578, 18.833], [1.141, 3.781, 21.133], [2.558, 9.044, 20.651], [5.514, 3.762, 14.38], [5.285, 9.036, 20.859], [7.848, 1.966, 18.564], [6.433, 9.422, 16.832], [2.51, 3.784, 22.607], [9.062, 2.029, 22.25], [0.025, 5.53, 20.85], [9.067, 8.772, 16.941], [7.764, 7.284, 22.624], [6.395, 3.784, 21.15], [10.206, 3.78, 22.668], [4.249, 1.44, 15.546], [2.557, 2.031, 20.65], [1.326, 1.694, 16.861], [2.51, 7.285, 22.601], [9.263, 0.254, 15.46], [7.762, 9.076, 18.479], [2.186, 4.136, 16.007], [9.059, 5.529, 22.249], [6.544, 7.214, 18.761], [7.764, 3.782, 22.624], [7.814, 9.041, 20.668], [0.478, 3.734, 17.043], [10.211, 0.28, 22.671], [1.43, 7.332, 18.994], [6.399, 0.284, 21.153], [5.831, 7.686, 15.008], [5.284, 2.034, 20.86], [6.394, 7.284, 21.15], [7.142, 3.847, 18.972], [0.642, 7.732, 13.835], [7.512, 9.012, 14.709], [1.159, 4.262, 13.937], [8.531, 6.769, 14.126], [8.449, 2.206, 15.204], [9.371, 5.52, 12.368], [1.158, 9.08, 17.029], [7.004, 8.694, 12.536], [3.188, 5.545, 18.493], [2.604, 2.817, 13.098], [2.024, 0.983, 14.236], [6.827, 1.172, 14.029], [5.998, 6.005, 13.611], [7.802, 6.136, 16.58]]}, "notes_on_the_results": {"known_limit": "Where our DFT code holds a lanthanide's 4f shell in the core, it uses pslibrary's PAW files with an added f projector. That projector was set by agreement with VASP, so a repeat in VASP isn't wholly independent. "}, "run_times": ["melt and quench of 2 cells with the learned potential PET-MAD, 64 runs (158 atoms): 2,603 to 5,170 s each on 4 vCPUs (AMD EPYC, Intel Xeon).", "r²SCAN relaxation in our DFT code, 127 runs (158 atoms): 119 to 779 s each on 16 vCPUs (AMD EPYC, Intel Xeon).", "HSE06 single point in our DFT code, 4 runs (158 atoms): 431 to 1,361 s each on 16 vCPUs (AMD EPYC, Intel Xeon)."]}